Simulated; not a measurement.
{"material": "amorphous SiO₂/largely crystalline HfO₂ with an oxide layer of 50% Rb and 50% Zr", "family": "dipole layers between amorphous silica and largely crystalline hafnia", "design": {"dopant": "Rb", "codopant": "Zr", "share": 50}, "added_cations_1e14_per_cm2": {"Rb": 3.63, "Zr": 3.63}, "method": "Learned potentials made this structure. NEP89 quenched the two films, and PET-MAD relaxed them, and then, with every mass set to 25 u, melted the middle of the stack at 5000 K, held it at 3200 K for 4.5 ps, cooled it to 1400 K in 9 ps and then to 100 K, and relaxed it. r²SCAN at 500 eV (PAW, Γ point, dipole correction) then relaxed it for up to 12 steps, towards 0.12 eV/Å. Atoms tagged 0 stayed where the potentials put them, and those tagged 2 moved as one body. The undoped stacks' and crystalline oxides' values were calculated beforehand in the DFT code, with the same PAW files. A threshold shift is the vacuum step of a blank, which is the same stack with a layer of HfO₂, less this stack's.", "check_against_measurements": "This method missed its check: for six elements, differences between mean shifts were 0.32 V off, where 0.25 was allowed and predicting no change gives 0.44. That supports a large change's direction, and not its size. The other quantities are unchecked. No measured shift was compared for Rb. No measured shift was compared for Zr.", "limits": "There is no silicon channel, gate metal or fixed charge, and the layer was put at the interface by hand. The potentials have no explicit long-range electrostatics. PET-MAD's energies favour large dipoles more than r²SCAN's do, so it probably exaggerates differences between layers. The slab's free faces can set its gap. The melt's height is fixed by an assumed volume for each oxide, which the added thickness mostly repeats.", "note": "This is one small glass. Its step scatters from glass to glass by 0.6 to 1.2 V, depending on the layer, so only the mean of many is a prediction. A state's shares are as the DFT code divides it among the atoms, and another division would give other shares.", "zero_of_the_shifts": "The blank only adds HfO₂ to HfO₂, which should shift nothing, yet its vacuum step lies 0.26 ± 0.05 V from that of the stack with no layer, for an unknown cause. So the zero of these shifts is unsure by about that much, and those from the blank were mostly more negative than the measured ones.", "threshold_shift_of_all_cells_V": {"mean": -1.13, "standard_error": 0.084, "cells": 127, "mean_from_the_stack_with_no_layer": -0.869}, "r2SCAN": {"vacuum_step_hafnia_less_silica_eV": -0.85, "slab_gap_eV": 4.104, "highest_filled_state_shares": {"O": 0.92, "Si": 0.03, "Hf": 0.01, "Zr": 0.0, "Rb": 0.03}, "lowest_empty_state_shares": {"O": 0.41, "Si": 0.0, "Hf": 0.57, "Zr": 0.01, "Rb": 0.01}, "threshold_shift_V": -0.65, "largest_force_left_eV_per_angstrom": 0.059, "dopants": {"Rb": {"effective_coordination_number": 5.45, "oxygen_bond_angstrom": 2.915, "share_of_its_oxygens_on_Si": 0.59, "share_of_its_oxygens_on_Hf": 0.5}, "Zr": {"effective_coordination_number": 4.59, "oxygen_bond_angstrom": 2.023, "share_of_its_oxygens_on_Si": 0.47, "share_of_its_oxygens_on_Hf": 0.35}}, "Si_O_Si_bridges": 41, "oxygens_on_one_Si": 14, "O_O_bonds": 0}, "structure_from_the_learned_potentials": {"cell_angstrom": [10.5, 10.5, 29.0], "elements": "O Si O O O O Si O O O Si O O O Si O O Si O Si O Si O O O Si O Si Si O Si Si O O O O Si O O O O O Si O O O O O Si Si Si Si O O O O O O O O Si O O Si Si Si O O Si O Si O O Hf O Hf Hf Hf Hf O Hf O Hf Hf O O Hf O Hf O Hf O Hf O O Hf O O O Hf O Hf O O O O O O O O O O Hf O O O O O O O O O O O Hf Hf Hf O Hf O O Hf O O O O Hf O Hf O Hf O O O O O Zr Zr O O Zr O O Rb O Rb Rb Zr Rb O O O", "tags": "010100001001101001000101011101000010001111011110110101011011111010010011112211221221121212112222111112212221122121222111122212211112121112222121111111111111111111", "positions_angstrom": [[2.121, 7.28, 5.045], [7.101, 8.501, 9.576], [10.264, 1.556, 7.78], [10.36, 3.345, 12.002], [2.691, 8.242, 7.534], [8.355, 8.876, 6.599], [4.831, 10.38, 5.928], [0.05, 10.174, 5.819], [5.61, 4.046, 15.051], [6.27, 8.581, 8.167], [0.687, 0.964, 6.556], [4.126, 8.939, 10.742], [2.473, 2.836, 12.099], [10.127, 7.461, 5.416], [0.992, 6.333, 10.997], [0.096, 8.623, 7.832], [5.405, 4.219, 6.194], [6.331, 5.785, 9.658], [1.073, 3.748, 7.384], [0.381, 2.865, 8.539], [3.674, 9.359, 5.35], [8.019, 3.076, 9.528], [3.021, 3.514, 5.521], [7.193, 1.962, 8.614], [0.8, 4.905, 5.061], [5.569, 4.142, 13.427], [8.222, 2.99, 15.932], [3.567, 2.058, 13.002], [0.868, 6.426, 5.628], [7.158, 4.397, 9.956], [1.425, 3.586, 5.809], [3.498, 0.993, 8.151], [4.831, 1.484, 5.454], [4.603, 10.494, 7.521], [5.746, 0.588, 10.492], [6.742, 6.724, 6.437], [9.913, 8.779, 6.369], [4.023, 2.496, 7.753], [3.295, 0.718, 9.71], [4.614, 7.776, 13.013], [8.099, 1.945, 10.774], [8.074, 8.125, 16.75], [6.857, 8.356, 6.681], [5.308, 6.387, 10.768], [1.723, 6.864, 12.329], [9.472, 3.594, 9.051], [7.544, 6.91, 9.474], [1.055, 6.288, 7.247], [5.109, 7.845, 11.508], [8.029, 6.852, 17.756], [1.317, 7.613, 8.137], [8.504, 9.232, 15.605], [0.813, 2.128, 5.406], [9.892, 6.211, 11.332], [2.126, 0.716, 7.298], [3.761, 0.562, 12.31], [5.064, 2.673, 12.872], [6.137, 9.443, 5.685], [1.231, 2.488, 9.834], [1.305, 7.307, 9.722], [4.24, 0.054, 10.842], [7.047, 4.458, 12.816], [6.557, 8.544, 11.123], [5.452, 5.758, 6.808], [7.201, 0.866, 9.874], [3.242, 7.932, 6.016], [4.287, 6.706, 6.201], [7.956, 9.922, 9.608], [4.372, 2.923, 6.21], [5.309, 5.519, 8.414], [1.275, 3.377, 11.205], [8.226, 0.152, 16.417], [4.326, 9.919, 20.301], [5.905, 8.542, 19.827], [2.638, 3.413, 21.934], [4.388, 4.827, 22.42], [6.352, 3.085, 16.594], [9.748, 3.288, 19.816], [4.388, 10.074, 22.434], [6.142, 5.939, 22.14], [1.039, 8.079, 16.33], [9.636, 3.409, 21.938], [0.888, 4.824, 22.42], [2.681, 8.49, 19.758], [2.407, 4.588, 18.075], [2.637, 0.687, 22.138], [9.898, 8.543, 19.833], [4.386, 8.7, 23.905], [0.983, 0.699, 18.698], [7.884, 3.451, 23.893], [4.335, 0.731, 18.37], [4.304, 7.416, 19.686], [9.638, 2.158, 23.522], [2.637, 8.661, 21.95], [4.384, 3.455, 23.891], [0.889, 10.072, 22.434], [1.075, 2.144, 20.082], [7.916, 5.515, 16.9], [4.403, 2.153, 19.746], [0.878, 5.876, 18.578], [6.882, 2.02, 18.601], [7.89, 4.825, 22.424], [0.887, 6.259, 23.951], [8.007, 9.592, 20.063], [4.388, 1.016, 23.95], [6.135, 3.414, 21.936], [6.135, 8.662, 21.95], [0.889, 4.628, 20.295], [7.92, 4.218, 20.257], [0.888, 1.014, 23.952], [0.89, 3.453, 23.891], [10.335, 9.508, 18.09], [2.638, 7.406, 23.529], [4.326, 4.596, 20.352], [7.893, 6.258, 23.954], [9.638, 0.682, 22.142], [6.14, 0.687, 22.14], [0.971, 7.309, 20.162], [10.051, 4.289, 18.156], [5.657, 4.268, 17.979], [0.948, 9.928, 20.326], [9.639, 5.937, 22.136], [9.636, 8.658, 21.949], [4.388, 6.26, 23.949], [6.008, 3.561, 19.771], [7.886, 10.072, 22.436], [6.138, 2.162, 23.521], [5.969, 9.9, 18.286], [2.707, 3.391, 19.705], [9.523, 1.49, 18.834], [10.131, 9.106, 15.313], [2.639, 2.163, 23.52], [3.036, 2.023, 14.518], [2.636, 5.939, 22.135], [0.626, 3.148, 15.851], [2.689, 9.989, 18.263], [7.893, 0.347, 18.318], [7.888, 1.013, 23.955], [9.639, 7.405, 23.529], [0.888, 8.7, 23.905], [6.14, 7.408, 23.531], [2.078, 7.492, 17.985], [7.883, 8.699, 23.907], [2.532, 7.928, 15.105], [1.58, 4.866, 10.646], [9.549, 5.187, 14.178], [8.99, 4.768, 12.447], [2.502, 3.335, 16.059], [4.414, 5.172, 13.033], [6.826, 7.116, 18.794], [3.09, 6.486, 13.736], [0.271, 6.294, 16.554], [7.713, 9.241, 14.254], [4.566, 6.472, 17.029], [4.984, 1.604, 16.692], [9.732, 1.388, 14.213], [5.094, 9.945, 14.725], [9.526, 4.478, 16.098], [9.441, 8.778, 12.325], [2.736, 5.058, 15.16], [2.49, 1.975, 17.927], [9.367, 6.909, 18.748]]}, "structure_after_r2SCAN": {"cell_angstrom": [10.5, 10.5, 29.0], "elements": "O Si O O O O Si O O O Si O O O Si O O Si O Si O Si O O O Si O Si Si O Si Si O O O O Si O O O O O Si O O O O O Si Si Si Si O O O O O O O O Si O O Si Si Si O O Si O Si O O Hf O Hf Hf Hf Hf O Hf O Hf Hf O O Hf O Hf O Hf O Hf O O Hf O O O Hf O Hf O O O O O O O O O O Hf O O O O O O O O O O O Hf Hf Hf O Hf O O Hf O O O O Hf O Hf O Hf O O O O O Zr Zr O O Zr O O Rb O Rb Rb Zr Rb O O O", "tags": "010100001001101001000101011101000010001111011110110101011011111010010011112211221221121212112222111112212221122121222111122212211112121112222121111111111111111111", "positions_angstrom": [[2.121, 7.28, 5.045], [7.222, 8.49, 9.493], [10.264, 1.556, 7.78], [10.772, 3.317, 12.05], [2.691, 8.242, 7.534], [8.355, 8.876, 6.599], [4.831, 10.38, 5.928], [0.05, 10.174, 5.819], [6.117, 3.829, 15.081], [6.27, 8.581, 8.167], [0.687, 0.964, 6.556], [4.286, 8.945, 10.738], [2.886, 2.885, 11.935], [10.127, 7.461, 5.416], [1.328, 6.337, 11.009], [0.096, 8.623, 7.832], [5.405, 4.219, 6.194], [6.392, 5.783, 9.615], [1.073, 3.748, 7.384], [0.381, 2.865, 8.539], [3.674, 9.359, 5.35], [8.068, 3.088, 9.532], [3.021, 3.514, 5.521], [7.329, 1.986, 8.526], [0.8, 4.905, 5.061], [6.075, 4.122, 13.477], [9.01, 3.189, 15.845], [3.989, 2.156, 12.891], [0.868, 6.426, 5.628], [7.154, 4.372, 9.913], [1.425, 3.586, 5.809], [3.498, 0.993, 8.151], [4.831, 1.484, 5.454], [4.603, 10.494, 7.521], [5.879, 0.546, 10.296], [6.742, 6.724, 6.437], [9.913, 8.779, 6.369], [4.023, 2.496, 7.753], [3.356, 0.692, 9.716], [5.001, 7.871, 13.015], [8.185, 1.901, 10.711], [8.946, 8.482, 17.094], [6.857, 8.356, 6.681], [5.425, 6.429, 10.743], [2.224, 6.799, 12.263], [9.531, 3.628, 9.106], [7.624, 6.887, 9.37], [1.055, 6.288, 7.247], [5.317, 7.889, 11.47], [8.943, 7.036, 17.878], [1.317, 7.613, 8.137], [9.204, 9.329, 15.674], [0.813, 2.128, 5.406], [10.254, 6.228, 11.454], [2.126, 0.716, 7.298], [4.097, 0.625, 12.263], [5.484, 2.765, 12.732], [6.137, 9.443, 5.685], [1.337, 2.487, 9.771], [1.418, 7.342, 9.722], [4.405, 0.058, 10.773], [7.582, 4.425, 12.923], [6.762, 8.566, 11.06], [5.452, 5.758, 6.808], [7.349, 0.843, 9.735], [3.242, 7.932, 6.016], [4.287, 6.706, 6.201], [8.099, 9.9, 9.452], [4.372, 2.923, 6.21], [5.309, 5.519, 8.414], [1.601, 3.381, 11.117], [9.032, 0.354, 16.317], [5.281, 10.024, 20.33], [6.845, 8.627, 19.867], [3.613, 3.534, 21.949], [5.363, 4.948, 22.435], [7.175, 2.994, 16.558], [10.695, 3.402, 19.842], [5.363, 10.195, 22.448], [7.117, 6.06, 22.155], [1.754, 8.238, 16.387], [10.612, 3.53, 21.953], [1.863, 4.945, 22.435], [3.613, 8.61, 19.764], [3.327, 4.724, 18.09], [3.613, 0.808, 22.152], [10.859, 8.691, 19.873], [5.362, 8.821, 23.92], [1.923, 0.861, 18.717], [8.859, 3.572, 23.908], [5.305, 0.796, 18.437], [5.222, 7.541, 19.642], [10.614, 2.279, 23.537], [3.612, 8.782, 21.965], [5.359, 3.576, 23.906], [1.864, 10.193, 22.448], [2.021, 2.269, 20.108], [8.839, 5.834, 16.854], [5.347, 2.266, 19.771], [1.806, 6.008, 18.6], [7.758, 2.019, 18.562], [8.865, 4.946, 22.438], [1.862, 6.38, 23.966], [8.974, 9.692, 20.083], [5.364, 1.137, 23.965], [7.11, 3.535, 21.951], [7.11, 8.783, 21.965], [1.849, 4.751, 20.305], [8.866, 4.282, 20.258], [1.864, 1.136, 23.967], [1.866, 3.574, 23.906], [11.244, 9.687, 18.077], [3.613, 7.527, 23.544], [5.311, 4.709, 20.338], [8.868, 6.379, 23.969], [10.613, 0.802, 22.157], [7.115, 0.808, 22.155], [1.925, 7.434, 20.195], [10.911, 4.464, 18.215], [6.612, 4.278, 17.903], [1.894, 10.062, 20.329], [10.614, 6.058, 22.151], [10.611, 8.779, 21.964], [5.363, 6.381, 23.964], [6.96, 3.649, 19.739], [8.862, 10.193, 22.45], [7.113, 2.284, 23.536], [6.919, 9.958, 18.335], [3.667, 3.528, 19.724], [10.432, 1.619, 18.839], [10.795, 9.15, 15.287], [3.614, 2.284, 23.534], [3.52, 2.149, 14.428], [3.612, 6.06, 22.15], [1.44, 3.227, 16.056], [3.628, 10.136, 18.309], [8.858, 0.368, 18.272], [8.863, 1.134, 23.97], [10.615, 7.526, 23.544], [1.863, 8.821, 23.92], [7.115, 7.529, 23.546], [2.926, 7.667, 17.973], [8.858, 8.82, 23.922], [3.152, 8.058, 15.067], [1.836, 4.871, 10.532], [10.375, 5.267, 14.242], [9.524, 4.78, 12.648], [3.325, 3.432, 16.112], [5.024, 5.278, 13.168], [7.753, 7.125, 18.949], [3.569, 6.54, 13.763], [1.106, 6.427, 16.594], [8.229, 9.061, 14.48], [5.49, 6.542, 16.986], [5.833, 1.502, 16.66], [10.919, 1.43, 14.334], [5.652, 10.036, 14.625], [10.355, 4.619, 16.174], [9.602, 8.877, 12.236], [3.385, 5.175, 15.244], [3.436, 2.129, 17.96], [10.307, 7.06, 18.82]]}, "run_times": ["melt and quench of 2 cells with the learned potential PET-MAD, 64 runs (162 atoms): 2,123 to 4,220 s each on 4 vCPUs (AMD EPYC, Intel Xeon).", "r²SCAN relaxation, 127 runs (162 atoms): 100 to 1,238 s each on 16 vCPUs (AMD EPYC, Intel Xeon).", "HSE06 single point, 4 runs (162 atoms): 411 to 592 s each on 16 vCPUs (AMD EPYC)."]}